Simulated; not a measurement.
{"formula": "Y4Rh3In", "space_group": "P4/mmm", "property": "electric field gradients and quadrupole couplings", "method": {"name": "r²SCAN", "program": "dft", "known_error": "In our tests on 74 crystals, 83 quadrupole couplings of various elements lay typically 10% from the measured ones, and within 25% four times in five, though small ones can be far off."}, "notes": ["The gradients are for atoms at rest. Vzz is the tensor's principal value of largest size. A coupling is the size of eQVzz/h, for the isotope's tabulated quadrupole moment Q (Stone, IAEA, INDC(NDS)-0833, 2021). A site's number counts its element's sites in the structure's order.", "Spin–orbit coupling is left out, which can move the gradients at and beside In. In our tests it moved some heavy elements' by next to nothing, and Bi's in Bi₂Se₃ by over half."], "caution": "Some of these results are doubtful; see the notes after them.", "structure": {"cell": {"a": 4.903, "c": 7.177}, "sites": [["Y", "4i", 0, 0.5, 0.2342], ["Rh", "1a", 0, 0, 0], ["Rh", "1b", 0, 0, 0.5], ["Rh", "1c", 0.5, 0.5, 0], ["In", "1d", 0.5, 0.5, 0.5]], "relaxed_in": "r²SCAN", "starting_structure": "a calculated one from the Alexandria database"}, "values": {"sites": {"Y": {"Vzz_1e21_V_per_m2": 0.88, "asymmetry": 0.49}, "Rh1": {"Vzz_1e21_V_per_m2": null}, "Rh2": {"Vzz_1e21_V_per_m2": 1.85, "asymmetry": 0.0}, "Rh3": {"Vzz_1e21_V_per_m2": -1.62, "asymmetry": 0.0}, "In": {"Vzz_1e21_V_per_m2": -2.0, "asymmetry": 0.0, "Vzz_axis": "along c", "isotope": "115In", "quadrupole_coupling_size_MHz": 37.3, "highest_NQR_line_MHz": 6.22}}}, "ground_state": {"method": "r²SCAN", "program": "dft", "energy_above_hull_meV_per_atom": 93, "magnetic_order": "none"}, "notes_on_the_results": {"notes": ["In 10²¹ V/m², Vzz comes out as −0.36 (asymmetry 0.00) at Rh1. That isn't given as a value, since it changes much with the k-points.", "By Löwdin's projections, In's p orbital along the axis of Vzz holds 0.87 electrons, and the two across it 0.84 each on average. These counts move charge from anions to cations, so they compare only between sites with like neighbours, and to about 0.03 electron. In our tests an imbalance of under 0.2 electron followed the gradient poorly.", "At Y, Rh2 and Rh3, a coarser mesh of k-points may change the gradient by up to a quarter, or by 0.04 × 10²¹ V/m² where it is small."]}, "run_times": {"this_property": ["r²SCAN single point with electric field gradients (8 atoms, 2,268 k-points): 10 s on 16 vCPUs (AMD EPYC).", "r²SCAN single point with electric field gradients (8 atoms, 1,134 k-points): 29 s on 4 vCPUs (Intel Xeon).", "r²SCAN single point (8 atoms, 490 k-points): 13 s on 4 vCPUs (AMD EPYC).", "Together these used 5.5 vCPU-minutes."]}}